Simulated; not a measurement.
{"formula": "K3Rh(C2O4)2Cl2·4H2O", "space_group": "C2/m", "property": "phonon spectrum", "method": {"name": "harmonic phonons by finite displacements in r²SCAN", "program": "The DFT code for the forces and phonopy 4.13 for the interpolation, with our own scripts for the force constants and sums", "known_error": "In our tests of r²SCAN on insulators without moments, the highest optical frequency at Γ, without any longitudinal shift, was typically 1.3% from the measured one (91 crystals) and the entropy at 298 K 1.2% (62), with nine in ten within about 6 and 4%, but one soft polar mode was 30% too low."}, "notes": ["The force constants are from frozen waves at 6 distinct wavevectors, on a superlattice that is at least 12 Å across.", "The LO–TO splitting is from Born charges and ε∞ found by perturbation theory with r²SCAN.", "The optical frequencies at Γ are without the shift of the longitudinal modes.", "The sums over the modes are given whether or not the crystal survives to each temperature, and leave out anharmonicity and thermal expansion.", "An instability between the calculated wavevectors could be missed, as could a weak one to a uniform strain.", "The Debye temperature is that of a Debye spectrum with the same mean frequency, and can lie far from the usual one, which rests on the sound waves.", "The dispersion's lines are in the reciprocal axes of the conventional cell, and run from Γ up to the wave that doubles the primitive cell. A point with * is interpolated, which is least sure for the lowest branches, and can make a real mode imaginary. At ζ = 0 the longitudinal modes have their shift for that direction.", "Wavevectors q are in the reciprocal axes of the conventional cell.", "The remaining notes are on the crystal's structure and ground state.", "In our tests on compounds of Rh, Ir, Pd, Pt or Au with oxygen or a halogen, the gap in r²SCAN was typically 30 to 50% narrower than HSE06's, which may itself be too wide."], "structure": {"cell": {"a": 11.627, "b": 11.736, "c": 6.251, "beta": 116.91}, "sites": [["K", "2a", 0, 0, 0], ["K", "4h", 0, 0.2673, 0.5], ["Rh", "2b", 0, 0.5, 0], ["H", "8j", 0.131, 0.2454, 0.0864], ["H", "8j", 0.2127, 0.1586, 0.0316], ["C", "8j", 0.2307, 0.434, 0.392], ["O", "8j", 0.1281, 0.1934, 0.9629], ["O", "8j", 0.1234, 0.387, 0.2414], ["O", "8j", 0.1735, 0.1182, 0.4692], ["Cl", "4i", 0.364, 0, 0.1868]], "relaxed_in": "r²SCAN", "starting_structure": "a calculated one from the Materials Project"}, "values": {"has_imaginary_modes": false, "highest_frequency_cm-1": 3730, "optical_frequencies_at_gamma_cm-1": [49, 58, 67, 80, 81, 82, 89, 90, 93, 93, 94, 102, 104, 117, 118, 120, 132, 135, 140, 142, 145, 160, 167, 170, 177, 191, 200, 203, 206, 209, 214, 220, 232, 252, 260, 275, 286, 329, 335, 356, 361, 362, 372, 386, 386, 432, 436, 450, 462, 464, 465, 482, 545, 547, 560, 588, 592, 611, 626, 643, 648, 784, 798, 841, 842, 891, 893, 1249, 1266, 1362, 1375, 1640, 1653, 1654, 1669, 1694, 1696, 1697, 1728, 3600, 3601, 3605, 3609, 3709, 3712, 3716, 3719], "highest_longitudinal_frequency_at_gamma_cm-1": 3730, "frequencies_at_zone_boundary_cm-1": {"q = (1/2, 1/2, 0)": [32, 43, 43, 59, 62, 66, 75, 76, 80, 89, 90, 96, 102, 104, 106, 113, 115, 118, 127, 128, 136, 140, 144, 149, 151, 166, 171, 171, 193, 194, 203, 208, 214, 219, 221, 234, 255, 259, 276, 285, 330, 357, 359, 359, 367, 370, 378, 391, 430, 444, 456, 464, 465, 472, 513, 521, 547, 549, 589, 612, 618, 621, 645, 646, 783, 801, 841, 842, 891, 894, 1249, 1266, 1371, 1377, 1643, 1645, 1663, 1664, 1693, 1703, 1720, 1728, 3602, 3602, 3607, 3608, 3710, 3711, 3718, 3726], "q = (0, 0, 1/2)": [45, 49, 51, 52, 56, 65, 72, 74, 75, 80, 90, 93, 104, 106, 106, 107, 112, 125, 127, 133, 139, 140, 146, 154, 155, 162, 166, 186, 189, 190, 203, 205, 210, 214, 223, 226, 247, 259, 276, 287, 336, 339, 357, 357, 358, 372, 389, 392, 432, 436, 454, 462, 462, 473, 482, 547, 550, 559, 581, 589, 611, 620, 651, 667, 782, 801, 841, 841, 891, 895, 1247, 1267, 1364, 1382, 1647, 1649, 1653, 1664, 1692, 1705, 1712, 1729, 3598, 3604, 3606, 3612, 3709, 3712, 3716, 3720], "q = (1, 0, 0)": [47, 48, 49, 56, 60, 71, 75, 77, 80, 87, 92, 102, 106, 108, 108, 113, 116, 121, 124, 127, 138, 139, 149, 151, 156, 157, 158, 174, 189, 195, 207, 208, 208, 219, 226, 233, 258, 259, 279, 283, 328, 344, 357, 358, 358, 372, 389, 406, 428, 435, 452, 464, 473, 485, 508, 547, 550, 552, 580, 590, 615, 641, 649, 649, 779, 805, 841, 842, 891, 895, 1249, 1266, 1361, 1383, 1643, 1649, 1652, 1671, 1687, 1702, 1706, 1737, 3600, 3605, 3605, 3611, 3710, 3712, 3715, 3730], "q = (1, 0, 1/2)": [49, 56, 58, 62, 68, 71, 81, 82, 84, 86, 91, 94, 101, 102, 107, 112, 115, 123, 124, 132, 132, 140, 140, 152, 156, 161, 168, 173, 184, 197, 203, 210, 214, 223, 225, 234, 256, 257, 275, 282, 330, 338, 359, 360, 360, 371, 384, 396, 427, 433, 455, 463, 465, 497, 500, 541, 544, 551, 571, 592, 615, 620, 648, 667, 783, 800, 841, 842, 891, 894, 1249, 1266, 1365, 1375, 1645, 1648, 1661, 1665, 1685, 1702, 1702, 1724, 3601, 3605, 3605, 3607, 3709, 3712, 3715, 3727], "q = (1/2, 1/2, 1/2)": [49, 51, 59, 61, 62, 69, 72, 76, 77, 86, 94, 94, 99, 105, 107, 112, 117, 122, 126, 130, 132, 137, 149, 152, 156, 163, 170, 175, 189, 190, 204, 210, 210, 219, 220, 232, 250, 259, 275, 284, 339, 351, 358, 358, 360, 368, 378, 389, 428, 435, 461, 464, 465, 475, 511, 520, 548, 550, 587, 606, 606, 616, 657, 662, 782, 801, 841, 842, 891, 894, 1248, 1266, 1362, 1378, 1646, 1650, 1659, 1660, 1694, 1695, 1707, 1726, 3601, 3603, 3607, 3608, 3710, 3710, 3718, 3721]}, "dispersion_cm-1": {"(ζ, 0, 0)": {"ζ = 0": [0, 0, 0, 53, 59, 67, 80, 82, 85, 89, 90, 93, 94, 95, 102, 103, 117, 120, 124, 135, 136, 140, 142, 146, 160, 167, 174, 177, 191, 200, 203, 206, 210, 214, 220, 232, 253, 260, 275, 286, 334, 335, 357, 361, 362, 376, 385, 388, 432, 450, 451, 462, 465, 465, 482, 547, 549, 560, 588, 592, 611, 626, 643, 648, 784, 798, 841, 842, 891, 894, 1249, 1266, 1375, 1379, 1640, 1654, 1654, 1669, 1696, 1697, 1728, 1738, 3600, 3601, 3605, 3609, 3709, 3712, 3716, 3727], "ζ = 1/2*": [32, 37, 49, 57, 59, 67, 75, 80, 82, 87, 88, 95, 97, 107, 108, 110, 117, 117, 128, 130, 134, 137, 144, 145, 159, 163, 169, 173, 193, 194, 203, 205, 216, 219, 223, 230, 256, 258, 277, 285, 331, 339, 357, 358, 360, 374, 388, 396, 430, 440, 456, 464, 466, 473, 507, 525, 549, 550, 587, 609, 616, 624, 641, 649, 782, 801, 841, 842, 891, 895, 1249, 1266, 1369, 1381, 1643, 1646, 1662, 1665, 1691, 1703, 1717, 1738, 3600, 3603, 3605, 3609, 3710, 3712, 3715, 3728], "ζ = 1": [47, 48, 49, 56, 60, 71, 75, 77, 80, 87, 92, 102, 106, 108, 108, 113, 116, 121, 124, 127, 138, 139, 149, 151, 156, 157, 158, 174, 189, 195, 207, 208, 208, 219, 226, 233, 258, 259, 279, 283, 328, 344, 357, 358, 358, 372, 389, 406, 428, 435, 452, 464, 473, 485, 508, 547, 550, 552, 580, 590, 615, 641, 649, 649, 779, 805, 841, 842, 891, 895, 1249, 1266, 1361, 1383, 1643, 1649, 1652, 1671, 1687, 1702, 1706, 1737, 3600, 3605, 3605, 3611, 3710, 3712, 3715, 3730]}, "(0, ζ, 0)": {"ζ = 0": [0, 0, 0, 49, 58, 67, 80, 81, 83, 89, 90, 93, 93, 100, 102, 113, 117, 118, 121, 132, 135, 142, 145, 150, 160, 170, 175, 184, 191, 203, 206, 206, 209, 214, 220, 232, 252, 260, 276, 286, 329, 356, 361, 362, 372, 374, 386, 405, 432, 436, 450, 462, 463, 465, 506, 545, 547, 560, 588, 592, 616, 643, 647, 648, 784, 805, 841, 842, 891, 893, 1253, 1266, 1362, 1375, 1640, 1653, 1654, 1669, 1694, 1696, 1703, 1728, 3601, 3605, 3608, 3609, 3709, 3716, 3719, 3724], "ζ = 1/2*": [28, 31, 49, 57, 62, 65, 73, 78, 84, 86, 87, 97, 103, 103, 107, 113, 116, 116, 126, 131, 134, 141, 142, 150, 162, 164, 171, 177, 191, 197, 205, 208, 212, 212, 227, 230, 255, 260, 277, 284, 329, 355, 359, 359, 366, 372, 381, 406, 427, 439, 452, 463, 468, 475, 507, 546, 547, 557, 585, 589, 615, 643, 647, 650, 782, 805, 841, 842, 891, 894, 1251, 1266, 1362, 1379, 1641, 1651, 1653, 1670, 1690, 1700, 1705, 1732, 3601, 3605, 3607, 3609, 3710, 3713, 3717, 3727], "ζ = 1": [47, 48, 49, 56, 60, 71, 75, 77, 80, 87, 92, 102, 106, 108, 108, 113, 116, 121, 124, 127, 138, 139, 149, 151, 156, 157, 158, 174, 189, 195, 207, 208, 208, 219, 226, 233, 258, 259, 279, 283, 328, 344, 357, 358, 358, 372, 389, 406, 428, 435, 452, 464, 473, 485, 508, 547, 550, 552, 580, 590, 615, 641, 649, 649, 779, 805, 841, 842, 891, 895, 1249, 1266, 1361, 1383, 1643, 1649, 1652, 1671, 1687, 1702, 1706, 1737, 3600, 3605, 3605, 3611, 3710, 3712, 3715, 3730]}, "(0, 0, ζ)": {"ζ = 0": [0, 0, 0, 50, 58, 67, 80, 82, 88, 89, 90, 93, 94, 102, 103, 110, 117, 118, 120, 135, 136, 140, 142, 145, 160, 167, 170, 177, 191, 200, 203, 206, 212, 214, 220, 232, 253, 260, 275, 286, 333, 335, 357, 361, 362, 375, 385, 405, 432, 436, 450, 462, 465, 466, 482, 547, 550, 560, 588, 596, 611, 626, 643, 648, 784, 798, 841, 842, 891, 894, 1249, 1266, 1375, 1378, 1640, 1654, 1655, 1669, 1696, 1697, 1728, 1728, 3600, 3605, 3605, 3609, 3709, 3712, 3716, 3719], "ζ = 1/4*": [28, 28, 51, 53, 55, 63, 76, 81, 82, 89, 90, 91, 93, 102, 104, 106, 114, 123, 123, 131, 135, 144, 147, 150, 157, 164, 171, 180, 192, 194, 204, 204, 210, 216, 221, 228, 250, 260, 276, 286, 335, 336, 357, 359, 360, 373, 387, 398, 432, 436, 452, 462, 462, 472, 482, 547, 550, 559, 587, 588, 615, 620, 648, 659, 783, 799, 841, 842, 891, 894, 1248, 1267, 1368, 1381, 1642, 1651, 1660, 1662, 1695, 1701, 1719, 1730, 3599, 3605, 3605, 3611, 3709, 3712, 3716, 3719], "ζ = 1/2": [45, 49, 51, 52, 56, 65, 72, 74, 75, 80, 90, 93, 104, 106, 106, 107, 112, 125, 127, 133, 139, 140, 146, 154, 155, 162, 166, 186, 189, 190, 203, 205, 210, 214, 223, 226, 247, 259, 276, 287, 336, 339, 357, 357, 358, 372, 389, 392, 432, 436, 454, 462, 462, 473, 482, 547, 550, 559, 581, 589, 611, 620, 651, 667, 782, 801, 841, 841, 891, 895, 1247, 1267, 1364, 1382, 1647, 1649, 1653, 1664, 1692, 1705, 1712, 1729, 3598, 3604, 3606, 3612, 3709, 3712, 3716, 3720]}}, "density_of_states": {"bin_width_cm-1": 200, "percent_of_modes": [33, 20, 13, 6, 5, 0, 4, 0, 9, 0, 0, 0, 0, 0, 0, 0, 0, 0, 9]}, "mean_frequency_cm-1": 781, "mean_frequency_by_element_cm-1": {"K": 114, "Rh": 235, "H": 1658, "C": 949, "O": 453, "Cl": 172}, "debye_temperature_of_the_mean_frequency_K": 1498, "widest_gap_cm-1": 1852, "branch_groups": [{"branches": 36, "range_cm-1": [0, 234], "kinetic_energy_percent": {"O": 52, "K": 25, "Cl": 12}}, {"branches": 2, "range_cm-1": [247, 260], "kinetic_energy_percent": {"O": 56, "Cl": 29}}, {"branches": 2, "range_cm-1": [275, 287], "kinetic_energy_percent": {"O": 48, "Cl": 47}}, {"branches": 8, "range_cm-1": [328, 410], "kinetic_energy_percent": {"O": 50, "H": 21, "Rh": 18}}, {"branches": 10, "range_cm-1": [427, 560], "kinetic_energy_percent": {"H": 58, "O": 26, "C": 16}}, {"branches": 6, "range_cm-1": [571, 668], "kinetic_energy_percent": {"H": 62, "O": 31}}, {"branches": 1, "range_cm-1": [779, 784], "kinetic_energy_percent": {"O": 77, "C": 22}}, {"branches": 1, "range_cm-1": [798, 805], "kinetic_energy_percent": {"O": 77, "C": 19}}, {"branches": 2, "range_cm-1": [841, 842], "kinetic_energy_percent": {"C": 87, "O": 12}}, {"branches": 2, "range_cm-1": [891, 896], "kinetic_energy_percent": {"O": 77, "C": 22}}, {"branches": 1, "range_cm-1": [1247, 1253], "kinetic_energy_percent": {"C": 53, "O": 47}}, {"branches": 1, "range_cm-1": [1265, 1267], "kinetic_energy_percent": {"C": 52, "O": 47}}, {"branches": 2, "range_cm-1": [1361, 1384], "kinetic_energy_percent": {"C": 69, "O": 31}}, {"branches": 4, "range_cm-1": [1640, 1671], "kinetic_energy_percent": {"H": 84}}, {"branches": 4, "range_cm-1": [1685, 1746], "kinetic_energy_percent": {"C": 60, "O": 30}}, {"branches": 4, "range_cm-1": [3598, 3612], "kinetic_energy_percent": {"H": 95}}, {"branches": 4, "range_cm-1": [3709, 3730], "kinetic_energy_percent": {"H": 93}}], "zero_point_energy_meV_per_atom": 145.2, "vibrational_free_energy_meV_per_atom": {"50 K": 145, "100 K": 143, "200 K": 132, "298 K": 115, "600 K": 33, "1000 K": -122}, "vibrational_entropy_J_per_K_mol_atoms": {"50 K": 2.3, "100 K": 6.6, "200 K": 13.9, "298 K": 19.6, "600 K": 31.8, "1000 K": 42.2}, "isochoric_heat_capacity_J_per_K_mol_atoms": {"50 K": 4.2, "100 K": 8.3, "200 K": 12.9, "298 K": 15.5, "600 K": 19.3, "1000 K": 21.4}, "isochoric_specific_heat_at_298_K_J_per_g_K": 0.864, "mean_on_site_force_constant_N_per_m": {"K": 37, "Rh": 497, "H": 283, "C": 854, "O": 476, "Cl": 77}, "rms_displacement_along_one_axis_at_298_K_Å": {"K": 0.168, "Rh": 0.112, "H": 0.235, "C": 0.133, "O": 0.163, "Cl": 0.144}, "rms_displacement_along_one_axis_at_0_K_Å": {"K": 0.069, "Rh": 0.039, "H": 0.163, "C": 0.061, "O": 0.076, "Cl": 0.062}, "rms_displacement_by_axis_at_298_K_Å": {"K": {"a": 0.178, "b": 0.147, "c": 0.177}, "Rh": {"a": 0.123, "b": 0.104, "c": 0.118}, "H": {"a": 0.211, "b": 0.265, "c": 0.231}, "C": {"a": 0.139, "b": 0.133, "c": 0.137}, "O": {"a": 0.176, "b": 0.155, "c": 0.177}, "Cl": {"a": 0.139, "b": 0.147, "c": 0.137}}}, "ground_state": {"method": "r²SCAN", "program": "dft", "energy_above_hull_meV_per_atom": 53, "magnetic_order": "none"}, "notes_on_the_results": {"notes": ["The zone's boundary is listed only where a wave doubles the cell. The softest mode there has 31% of its kinetic energy on O, 29% on Rh, 19% on Cl and 14% on K."]}, "run_times": {"this_property": ["r²SCAN single point, 220 runs: from 8 s (30 atoms, 64 k-points) to 83 s (60 atoms, 32 k-points) on 16 vCPUs, summing to 99 min.", "r²SCAN DFPT permittivity and Born charges with their ground state (30 atoms, 45 k-points, further k-points of its own for the field's response): 16 s on 16 vCPUs (AMD EPYC).", "phonopy, phonon spectrum and thermal properties from given force constants (30 atoms): 23 s on 4 vCPUs (Intel Xeon).", "phonopy, phonon density of states from given force constants (30 atoms): 7 s on 4 vCPUs (Intel Xeon).", "phonopy, phonon dispersion from given force constants (30 atoms): 2 s on 4 vCPUs (Intel Xeon).", "Together these used 26 vCPU-hours."]}}